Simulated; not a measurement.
{"formula": "Zr3Ni4Al2", "space_group": "C2/m", "property": "orbital make-up of the electronic states", "method": {"name": "r²SCAN, with Löwdin's projections of the states", "program": "our DFT code", "known_error": "In our tests on 61 crystals, our DFT code and VASP agreed within 0.05 eV on a centre and 1 point on a share nine times in ten, but another choice of orbitals often changes a share by 10 to 60% of itself, and typically moves a centre by 0.1 eV, or by 0.3 for an early metal's d and 0.7 for a metal's p."}, "notes": ["Our DFT code projects the states on free atoms' orbitals, made orthogonal by Löwdin's method, and our own script averages over energy, so counts and shares are approximate.", "A shell's centre is the mean energy of the middle 80% of its filled states, over all its element's atoms, and its marks are the means around their 10% and 90% points. Its count includes its share of the bonds, so a formally empty shell has one too.", "Energies are from the Fermi level, and states are counted down to −12 eV, or −17 for Zr 4d and Al 3p. A shell may have gaps between its marks, so its centre is a mean and needn't be a level. Weight in a distant band can pull a mark far out, and the centre too.", "Densities of states are of both spins, and are converged to about 5%, except beside narrow peaks and in dips. Those at the Fermi level are averaged over about 0.1 eV, so beside a steep edge they take in its tail.", "The rest of the states lies in shells that aren't named, such as most elements' outer s, or in no orbital, as between the atoms. Most metals' empty p shells aren't projected on, so their neighbours' counts and shares take in part of that weight."], "values": {"filled_shells": {"Zr 4d": {"electrons_per_atom": 3.1, "centre_eV": -2.34, "lower_mark_eV": -4.8, "upper_mark_eV": -0.3}, "Ni 3d": {"electrons_per_atom": 8.8, "centre_eV": -2.39, "lower_mark_eV": -3.6, "upper_mark_eV": -1.2}, "Al 3p": {"electrons_per_atom": 2.5, "centre_eV": -3.13, "lower_mark_eV": -5.5, "upper_mark_eV": -0.6}}, "states_at_the_fermi_level_per_eV_per_atom": 0.72, "mean_states_per_eV_per_atom_in_ranges_from_the_fermi_level": {"−1.5 to 0 eV": 0.74, "−0.3 to 0 eV": 0.71, "0 to 0.3 eV": 0.73, "0 to 1.5 eV": 0.73}, "shares_at_the_fermi_level_percent": {"Zr 4d": 47, "Ni 3d": 29, "Al 3p": 13, "the rest": 11}, "states_at_the_fermi_level_per_eV_per_atom_of_its_element": {"Zr 4d": 1.03, "Ni 3d": 0.47, "Al 3p": 0.43}}, "structure": {"cell": {"a": 8.903, "b": 4.033, "c": 7.848, "beta": 94.57}, "sites": [["Zr", "2a", 0, 0, 0], ["Zr", "4i", 0.3709, 0, 0.6109], ["Ni", "4i", 0.0814, 0, 0.632], ["Ni", "4i", 0.2842, 0, 0.9106], ["Al", "4i", 0.3248, 0, 0.2147]], "relaxed_in": "r²SCAN", "starting_structure": "a calculated one from the Alexandria database"}, "ground_state": {"method": "r²SCAN", "program": "our DFT code", "energy_above_hull_meV_per_atom": 88, "magnetic_order": "none"}, "notes_on_the_results": {"notes": ["Within 1.5 eV of the Fermi level the density of states, per eV and atom and averaged over about 0.1 eV, is highest (1.27) at the lower end of that range. Within 1.5 eV of the Fermi level it is lowest (0.54) at the upper end of that range."]}, "run_times": {"this_property": ["Our DFT code, r²SCAN single point with density of states (9 atoms, 500 k-points, 2,916-point k-mesh for the density of states): 55 s on 16 vCPUs (Intel Xeon)."]}}